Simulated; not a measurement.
{"formula": "LaAgCdAs2", "space_group": "P3m1", "property": "spin–orbit splittings at the band edges", "method": {"name": "r²SCAN with spin–orbit coupling", "program": "dft", "known_error": "In our tests on 11 semiconductors with no atom heavier than tellurium, r²SCAN's split-off energies were typically 5% under the measured ones (in Carrier and Wei, arXiv:cond-mat/0403409), while its gaps are usually too narrow, and its spin splittings have had only one test against measurement (Sakano et al., arXiv:1205.3005)."}, "notes": ["The bands, and so the gap, were made self-consistent with spin–orbit coupling, with no atom moved."], "values": {"r²SCAN_gap_without_the_coupling_eV": 0.86, "r²SCAN_gap_with_the_coupling_eV": 0.79, "valence_top_at": "Γ", "conduction_bottom_at": "Γ", "valence_spin_splitting_meV": 0, "valence_spin_splitting_coefficient_α_eV_Å": 0.06, "conduction_spin_splitting_meV": 0, "conduction_spin_splitting_coefficient_α_eV_Å": 0.23}, "structure": {"cell": {"a": 4.429, "c": 7.159}, "sites": [["La", "1a", 0, 0, 0], ["Ag", "1b", "1/3", "2/3", 0.3455], ["Cd", "1c", "2/3", "1/3", 0.6052], ["As", "1b", "1/3", "2/3", 0.7471], ["As", "1c", "2/3", "1/3", 0.2253]], "relaxed_in": "r²SCAN", "starting_structure": "a calculated one, made by putting other elements into a structure from the Materials Project or the Crystallography Open Database and relaxing it with the learned potential PET-OMat"}, "ground_state": {"method": "r²SCAN", "program": "dft", "energy_above_hull_meV_per_atom": 0, "magnetic_order": "none"}, "notes_on_the_results": {"notes": ["Without the coupling, neither edge is a threefold level that lies clear of the other bands, so no split-off energy is given.", "Spins at the valence edge: the band's two branches lie within 1 meV of each other. Near Γ they part by 2αk, with a linear coefficient α of 0.06 eV Å along [0 0 1] and next to nothing across it. The two branches carry next to no spin.", "Spins at the conduction edge: the band's two branches lie within 1 meV of each other. Near Γ they part by 2αk, with a linear coefficient α of 0.23 eV Å across [0 0 1] and next to nothing along it. The spins circle round the point at right angles to k, in Rashba's pattern. Their component along any one axis makes up at most 50% of their squared length, with each direction of k weighted by its splitting squared. Rashba's pattern makes up 100% of the spins' squared length, with the same weights.", "The remaining notes are on the crystal's structure and ground state.", "At its size, the gap in r²SCAN is typically 20 to 40% too narrow, by our tests, and can be under half the real one."]}, "run_times": {"this_property": ["r²SCAN+SOC single point with band energies (5 atoms, 144 k-points, with a search for the band edges over many further k-points): 11 s on 16 vCPUs (AMD EPYC)."]}}